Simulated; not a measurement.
{"formula": "Ca10V6O25", "space_group": "P-3", "property": "elastic stiffness", "method": {"name": "r²SCAN, from the stresses under small strains with the atoms relaxed, at 0 K", "program": "dft", "known_error": "In our tests of r²SCAN on semiconductors and insulators without moments, the bulk modulus was typically 6% from the measured one (167 crystals), and the shear modulus 4%, mostly too high (57)."}, "notes": ["The remaining notes are on the crystal's structure and ground state.", "In our tests on thirteen oxides of pentavalent V, the gap in r²SCAN was from 13% narrower than the measured one to 30% wider, and more often wider."], "caution": "Some of these results are doubtful; see the notes after them.", "values": {"bulk_modulus_GPa": null, "shear_modulus_GPa": null, "young_modulus_GPa": null, "poisson_ratio": null, "elastically_stable": null, "elastic_constants_GPa": null, "density_g_per_cm3": 3.26}, "structure": {"cell": {"a": 9.799, "c": 6.771}, "sites": [["Ca", "2d", "1/3", "2/3", 0.0164], ["Ca", "2d", "1/3", "2/3", 0.5208], ["Ca", "6g", 0.0122, 0.2411, 0.2288], ["V", "6g", 0.0273, 0.6255, 0.2596], ["O", "1a", 0, 0, 0], ["O", "6g", 0.0681, 0.7638, 0.4368], ["O", "6g", 0.1035, 0.7362, 0.052], ["O", "6g", 0.1297, 0.5256, 0.289], ["O", "6g", 0.1691, 0.4966, 0.7612]], "relaxed_in": "r²SCAN", "starting_structure": "a calculated one from the Materials Project"}, "ground_state": {"method": "r²SCAN", "program": "dft", "energy_above_hull_meV_per_atom": 24, "magnetic_order": "none"}, "notes_on_the_results": {"notes": ["A strain of about 1% moves atoms by up to 0.97 Å, and that cell ends about 5 meV per atom below the relaxed crystal. So the crystal is unstable, or only a small barrier keeps it from a lower structure, and there are no reliable elastic constants. Atoms of the site O2, counting that element's sites in the structure's order, move furthest, one of them roughly along [111], under the strain ε₃ = −1%, ε₄ = +0.8%, ε₅ = −1.3% (x along a and y in the plane of a and b).", "A linear fit to the stresses all the same gives, in GPa, C₁₁ = 17.9, C₁₂ = 0.9, C₁₃ = 56.9, C₃₃ = 138, C₄₄ = 3.2, C₁₄ = 42.1, C₁₅ = −28.2 (atoms relaxed under strains of about 1%, x along a and y in the plane of a and b). By those the crystal would be mechanically unstable, but such a fit can't show that it is. These numbers may be far off, and don't count as results.", "That fit includes the lower structure's stress, so its numbers aren't this crystal's.", "The remaining notes are on the crystal's structure and ground state.", "The crystal lies 24 meV per atom above another structure of this formula, one from the Materials Project in space group P-6."]}, "run_times": {"this_property": ["r²SCAN relaxation in a fixed cell for the elastic constants, 4 runs (41 atoms, 36 k-points): from 48 s (5 steps) to 1.7 min (10 steps) on 16 vCPUs (AMD EPYC), summing to 5.4 min."]}}